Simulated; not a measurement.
{"formula": "SrCaZr2O6", "space_group": "Cmmm", "property": "dielectric response", "method": {"name": "r²SCAN perturbation theory, at 0 K", "program": "dft"}, "notes": ["The indices and the reflectance, at normal incidence, hold well below the gap and above the vibrations, and the polarisability is by Clausius and Mossotti's relation. A single permittivity is a mean over directions, and the single index and the reflectance follow from the mean electronic permittivity. The principal indices are listed lowest first, and the birefringence is their spread.", "Tensors have x along a and y in the plane of a and b, and a Born tensor is that of the atom at its site's listed position, with a row for each direction of the field. An element's sites are numbered in the structure's order.", "The listed frequencies are harmonic, at Γ and transverse, with each degenerate set given once, and a negative one is imaginary. Stability away from Γ wasn't calculated.", "The remaining notes are on the crystal's structure and ground state.", "The gap in r²SCAN is typically 20 to 30% too narrow, by our tests."], "values": {"static_permittivity": null, "electronic_permittivity": 4.26, "ionic_permittivity": null, "refractive_index": 2.06, "principal_refractive_indices": [2.053, 2.062, 2.077], "birefringence": 0.024, "reflectance_below_the_gap": 0.121, "electronic_polarisability_Å3_per_formula_unit": 16.9, "static_permittivity_tensor": null, "electronic_permittivity_tensor": [[4.25, 0, 0], [0, 4.22, 0], [0, 0, 4.32]], "born_charges_e": [{"site": "Sr", "mean": 2.53, "tensor": [[2.2, 0, 0], [0, 2.64, 0], [0, 0, 2.74]]}, {"site": "Ca", "mean": 2.54, "tensor": [[2.65, 0, 0], [0, 2.24, 0], [0, 0, 2.74]]}, {"site": "Zr", "mean": 5.81, "tensor": [[5.86, 0.52, 0], [-0.45, 5.7, 0], [0, 0, 5.86]]}, {"site": "O1", "mean": -2.76, "tensor": [[-1.78, -0.09, 0], [0.03, -1.8, 0], [0, 0, -4.72]]}, {"site": "O2", "mean": -2.76, "tensor": [[-1.89, 0, 0], [0, -4.45, 0], [0, 0, -1.93]]}, {"site": "O3", "mean": -2.82, "tensor": [[-4.61, 0, 0], [0, -1.89, 0], [0, 0, -1.95]]}], "infrared_active_frequencies_cm-1": [-113, -103, 46, 97, 100, 120, 139, 151, 197, 204, 214, 243, 257, 276, 365, 370, 508, 516, 557], "permittivity_that_each_adds": null, "other_optical_frequencies_cm-1": [152, 260, 302, 314, 451, 535, 566, 767], "highest_polar_longitudinal_frequency_cm-1": 768}, "structure": {"cell": {"a": 8.048, "b": 8.118, "c": 4.16}, "sites": [["Sr", "2a", 0, 0, 0], ["Ca", "2b", 0.5, 0, 0], ["Zr", "4f", 0.25, 0.25, 0.5], ["O", "4e", 0.25, 0.25, 0], ["O", "4h", 0.3187, 0, 0.5], ["O", "4j", 0, 0.1853, 0.5]], "relaxed_in": "r²SCAN", "starting_structure": "a calculated one from the Alexandria database"}, "ground_state": {"method": "r²SCAN", "program": "dft", "energy_above_hull_meV_per_atom": 56, "magnetic_order": "none"}, "notes_on_the_results": {"notes": ["The static permittivity is too unsure to count as a result. A vibration at Γ is imaginary, at 113i cm⁻¹, so in r²SCAN the crystal would distort, unless zero-point motion or heat holds it. The ions' response holds only at a minimum. Moving the atoms along the vibration at 113i cm⁻¹ would lower the space group to Amm2. From the electrons and the real vibrations alone, the static permittivity would be 81.7 along a, 30.2 along b and 49.5 along c, with a mean of 53.8. That leaves out a polar vibration that came out imaginary or at zero, so a real crystal's value may be far higher for a field along that vibration's dipole.", "The lowest optical vibration's kinetic energy is 56% Ca and 42% O, and the highest one's 100% O.", "By site, the lowest vibration's kinetic energy is 56% Ca and 39% O1.", "The structure's symmetry forbids piezoelectricity."], "on_the_method": {"known_error": "In our tests against measurements, in r²SCAN, electronic permittivities under 5, in transition metals' compounds, were typically 10% off (4 crystals)."}}, "run_times": {"this_property": ["r²SCAN DFPT Γ-point phonons, permittivity and Born charges with their ground state (10 atoms, 64 k-points, further k-points of its own for the field's response): 17 s on 16 vCPUs (Intel Xeon)."]}}